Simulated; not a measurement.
{"formula": "AcNi3Cu2", "space_group": "P6/mmm", "property": "optical response and colour of a metal", "method": {"name": "r²SCAN", "program": "dft", "known_error": "In our tests on 21 metals, its reflectance near 633 nm missed the measured one by 4 percentage points in the median, but by 19 to 28 in copper, TiN and AuAl₂, and in an earlier test by 38 in VN."}, "notes": ["The spectrum is that of independent particles, without local fields or spin–orbit coupling. The free electrons' damping isn't calculated, but taken as 0.1 eV. The transitions between bands are smeared by 0.1 eV, and their lifetimes, which would smooth peaks and dips, are left out.", "A reflectance is a flat surface's at normal incidence, and the colour is that of its mirror reflection in daylight. They and ε are means over polarisations. The film is free-standing and has that mean ε, and the sunlight is AM1.5G. The sphere is far smaller than the wavelength, and a value for a range is a mean over photon energy.", "r²SCAN puts the filled d bands of Cu too high, so any transitions from them begin too low, in a true metal by some tenths of an eV.", "The lowest plasmon is taken as the first energy at which ε₁ rises through zero with an ε₂ under 2, or under 5 if that zero is sharp. The strongest peak of energy loss can lie far higher. Over 8 eV ε₁ often grazes zero, so the plasmon can be many eV wide, and another zero could have counted. Its energy hasn't been tested against measurement."], "structure": {"cell": {"a": 5.157, "c": 3.922}, "sites": [["Ac", "1a", 0, 0, 0], ["Ni", "3g", 0.5, 0, 0.5], ["Cu", "2c", "1/3", "2/3", 0]], "relaxed_in": "r²SCAN", "starting_structure": "a calculated one from the Alexandria database"}, "values": {"unscreened_plasma_energy_of_free_electrons_eV": 3.68, "least_unscreened_plasma_energy_over_polarisations_eV": 3.24, "polarisation_of_plasmon_and_onset": "along c", "lowest_plasmon_eV": 9.21, "interband_onset_eV": null, "reflectance_percent": {"450 nm": 52, "550 nm": 58, "633 nm": 57, "650 nm": 58}, "permittivity_at_633_nm": {"ε1": -1.4, "ε2": 21}, "interband_ε2": {"0.5 eV": 26, "0.75 eV": 48, "1 eV": 42, "1.25 eV": 35, "1.5 eV": 30, "2 eV": 21, "3 eV": 14, "5 eV": 6.8}, "plasmonic_quality_−ε1/ε2_at_633_nm": 0.07, "colour_CIELAB": {"L*": 80, "a*": -2, "b*": 4, "C*": 4}, "sunlight_absorbed_by_an_opaque_piece_percent": 41, "daylight_through_a_10_nm_film_percent": 21, "width_of_hyperbolic_range_eV": 0.0, "absorption_of_a_small_sphere_in_water_um2_per_um3": {"400 to 700 nm": 15, "700 to 1350 nm": 4.1}, "mean_interband_ε2_from_800_to_2500_nm": 38}, "ground_state": {"method": "r²SCAN", "program": "dft", "energy_above_hull_meV_per_atom": 0, "magnetic_order": "none"}, "notes_on_the_results": {"notes": ["The free electrons' plasma energy is 3.68 eV (3.2 across c and 4.4 along c). The plasmon is given for light polarised along c, where the crystal conducts best. That polarisation's ε₁ first rises through zero at 0.60 eV, but with an ε₂ of 45 that is too damped to count as a plasmon. The lowest zero that is sharp, or has little loss, is the plasmon at 9.21 eV.", "Up to 8 eV, the mean ε₂ of the transitions between bands has a local peak of 49 at 0.8 eV. For light polarised along c, the ε₂ of the transitions between bands is already over 1 at 0.3 eV, the lowest energy that is looked at, so no onset is given. A clear window, in which it stays under 1 just above the plasmon, is looked for only where the plasmon lies under 5 eV.", "At 633 nm, by axis, ε is 1.3 + 23i across c and −6.9 + 16i along c. Depending on the polarisation, it reflects 55% across c and 60% along c, a contrast of 5 points.", "The absorption of a small sphere of it in water has no strong, clear peak between 0.5 and 5 eV, but rises to 68 μm² per μm³ by 5 eV. The sphere's plasmon needs ε₁ near −3.5 and a small ε₂.", "From 0.90 eV to 1.83 eV, ε₁ is negative for one polarisation and positive for another, and that is the widest of several such stretches. But to count as hyperbolic it has to be larger in size than ε₂ in both, and no such range is 0.05 eV wide. Within that stretch it comes nearest at 1.17 eV, where ε is 8.8 + 34i across c and −12 + 45i along c."]}, "run_times": {"this_property": ["r²SCAN single point with independent-particle optics (6 atoms, 891 k-points, 56 empty bands, k·p interpolation between the k-points): 14 min on 4 vCPUs (Intel Xeon)."]}}